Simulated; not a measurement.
{"formula": "Ba3CaIrO6", "space_group": "R-3c", "property": "Raman spectrum", "method": {"name": "harmonic modes at Γ, from force constants by displacements in r²SCAN", "program": "The DFT code, with our own scripts for the modes and their symmetries", "known_error": "In our tests on 11 magnets with a gap, ten of them with a U, half of 62 measured Raman lines were met within 1.2%, and nine in ten within 3.8%."}, "notes": ["Only a few kinds of bond are examined in naming a mode's motion, so it may also stretch others.", "The magnetic order has less symmetry than the atoms, and the modes are averaged over its domains, so any splitting that it causes is left out.", "Scattering by magnons is left out.", "The values leave out spin–orbit coupling.", "The remaining notes are on the crystal's structure and ground state.", "The magnetic orders were compared without spin–orbit coupling, which is strong on Ir, and can change which is lowest.", "r²SCAN can choose the wrong magnetic order, or give one to a crystal that really has none."], "caution": "The crystal's structure or ground state is in some doubt; see the notes after the results.", "structure": {"cell": {"a": 10.253, "c": 11.741}, "sites": [["Ba", "18e", 0.3623, 0, 0.25], ["Ca", "6a", 0, 0, 0.25], ["Ir", "6b", 0, 0, 0], ["O", "36f", 0.0183, 0.168, 0.3939]], "relaxed_in": "r²SCAN", "starting_structure": "a guess, made by putting other elements into another crystal's structure, and relaxing or resizing it with learned potentials"}, "values": {"lines_allowed_by_symmetry": 14, "strongest_line_cm-1": null, "strongest_line_percent_of_area": null, "strongest_line_efficiency_1e-9_per_cm_per_sr": null, "total_efficiency_1e-9_per_cm_per_sr": null, "lines": [{"frequency_cm-1": 87, "symmetry": "Eg", "kinetic_energy_and_motion": "Ba 98%"}, {"frequency_cm-1": 89, "symmetry": "A1g", "kinetic_energy_and_motion": "Ba 100%"}, {"frequency_cm-1": 106, "symmetry": "Eg", "kinetic_energy_and_motion": "Ba 86%"}, {"frequency_cm-1": 127, "symmetry": "Eg", "kinetic_energy_and_motion": "Ba 90%"}, {"frequency_cm-1": 190, "symmetry": "Eg", "kinetic_energy_and_motion": "O 40%, Ca 36%, Ba 24%"}, {"frequency_cm-1": 199, "symmetry": "A1g", "kinetic_energy_and_motion": "O 100%; turns IrO₆ groups"}, {"frequency_cm-1": 247, "symmetry": "Eg", "kinetic_energy_and_motion": "O 95%; turns IrO₆ groups"}, {"frequency_cm-1": 289, "symmetry": "Eg", "kinetic_energy_and_motion": "O 69%, Ca 31%"}, {"frequency_cm-1": 331, "symmetry": "Eg", "kinetic_energy_and_motion": "O 90%; bends IrO₆ groups"}, {"frequency_cm-1": 353, "symmetry": "Eg", "kinetic_energy_and_motion": "O 98%; bends IrO₆ groups"}, {"frequency_cm-1": 418, "symmetry": "A1g", "kinetic_energy_and_motion": "O 100%; bends IrO₆ groups"}, {"frequency_cm-1": 487, "symmetry": "Eg", "kinetic_energy_and_motion": "O 100%; stretches Ir–O antisymmetrically"}, {"frequency_cm-1": 512, "symmetry": "Eg", "kinetic_energy_and_motion": "O 99%; stretches Ir–O antisymmetrically"}, {"frequency_cm-1": 579, "symmetry": "A1g", "kinetic_energy_and_motion": "O 100%; stretches Ir–O symmetrically"}], "optical_modes_by_where_symmetry_allows_them": {"Raman": "4A1g + 10Eg", "infrared": "6A2u + 11Eu", "neither Raman nor infrared": "5A1u + 6A2g"}}, "ground_state": {"method": "r²SCAN", "program": "dft", "energy_above_hull_meV_per_atom": 0, "magnetic_order": "ferromagnetic", "kind_of_order_is_decided_in_this_method": false}, "notes_on_the_results": {"notes": ["The lines' areas aren't calculated. The DFT code gives a magnet's only in a GGA, and in PBEsol without a U this one has no gap, or almost none.", "A separate calculation of its harmonic spectrum, by frozen waves, found no imaginary mode at its own wavevectors.", "The remaining notes are on the crystal's structure and ground state.", "The magnetic order is undecided, since the lowest states are too close to rank with confidence.", "A distortion to a lower symmetry strains the crystal by up to 0.7% and shifts atoms by up to 0.04 Å, which is averaged out in the structure that is given.", "Without a U, the gap in r²SCAN of a compound with moments on an open d shell can be several times too narrow."]}, "run_times": {"this_property": ["r²SCAN finite-difference Γ-point phonons with their ground state (22 atoms, 120 k-points, spin-polarised): 48 min on 16 vCPUs (Intel Xeon).", "PBEsol single point (22 atoms, 32 k-points, spin-polarised): 31 s on 4 vCPUs (Intel Xeon).", "Together these used 13 vCPU-hours."]}}